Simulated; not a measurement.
{"formula": "Sc2Si3", "space_group": "Fdd2", "property": "Raman spectrum", "method": {"name": "harmonic modes at Γ, from force constants by perturbation theory in r²SCAN", "program": "The DFT code, with our own scripts for the modes and their symmetries", "known_error": "In our tests on 8 metals, half of 23 measured Raman lines were met within 2.1%, but three were 13 to 15% off."}, "notes": ["Only a few kinds of bond are examined in naming a mode's motion, so it may also stretch others.", "The lines' areas aren't calculated.", "The k-points can move a metal's low modes far: in our tests a denser mesh raised one by half in one metal, and made a large imaginary one real in another."], "caution": "Some of these results are doubtful; see the notes after them.", "values": {"lines_allowed_by_symmetry": 27, "strongest_line_cm-1": null, "strongest_line_percent_of_area": null, "strongest_line_efficiency_1e-9_per_cm_per_sr": null, "total_efficiency_1e-9_per_cm_per_sr": null, "lines": [{"frequency_cm-1": 158, "symmetry": "B1", "kinetic_energy_and_motion": "Sc 50%, Si 50%"}, {"frequency_cm-1": 163, "symmetry": "A2", "kinetic_energy_and_motion": "Si 75%, Sc 25%"}, {"frequency_cm-1": 165, "symmetry": "B2", "kinetic_energy_and_motion": "Si 57%, Sc 43%; stretches Si–Si"}, {"frequency_cm-1": 173, "symmetry": "A2", "kinetic_energy_and_motion": "Sc 75%, Si 25%"}, {"frequency_cm-1": 176, "symmetry": "A1", "kinetic_energy_and_motion": "Sc 77%, Si 23%"}, {"frequency_cm-1": 197, "symmetry": "B2", "kinetic_energy_and_motion": "Sc 85%, Si 15%"}, {"frequency_cm-1": 201, "symmetry": "B1", "kinetic_energy_and_motion": "Si 92%"}, {"frequency_cm-1": 206, "symmetry": "A1", "kinetic_energy_and_motion": "Si 94%"}, {"frequency_cm-1": 216, "symmetry": "B2", "kinetic_energy_and_motion": "Si 96%"}, {"frequency_cm-1": 217, "symmetry": "A2", "kinetic_energy_and_motion": "Sc 80%, Si 20%"}, {"frequency_cm-1": 222, "symmetry": "B1", "kinetic_energy_and_motion": "Sc 74%, Si 26%"}, {"frequency_cm-1": 229, "symmetry": "A2", "kinetic_energy_and_motion": "Sc 74%, Si 26%"}, {"frequency_cm-1": 232, "symmetry": "A1", "kinetic_energy_and_motion": "Sc 93%"}, {"frequency_cm-1": 243, "symmetry": "B1", "kinetic_energy_and_motion": "Sc 58%, Si 42%"}, {"frequency_cm-1": 254, "symmetry": "A1", "kinetic_energy_and_motion": "Si 56%, Sc 44%"}, {"frequency_cm-1": 260, "symmetry": "B2", "kinetic_energy_and_motion": "Sc 53%, Si 47%"}, {"frequency_cm-1": 275, "symmetry": "B1", "kinetic_energy_and_motion": "Si 80%, Sc 20%"}, {"frequency_cm-1": 284, "symmetry": "A1", "kinetic_energy_and_motion": "Si 96%; stretches Si–Si"}, {"frequency_cm-1": 286, "symmetry": "A2", "kinetic_energy_and_motion": "Si 81%, Sc 19%; stretches Si–Si"}, {"frequency_cm-1": 294, "symmetry": "B2", "kinetic_energy_and_motion": "Si 77%, Sc 23%; stretches Si–Si"}, {"frequency_cm-1": 319, "symmetry": "B1", "kinetic_energy_and_motion": "Si 73%, Sc 27%"}, {"frequency_cm-1": 325, "symmetry": "B2", "kinetic_energy_and_motion": "Si 65%, Sc 35%; stretches Si–Si"}, {"frequency_cm-1": 333, "symmetry": "A2", "kinetic_energy_and_motion": "Si 81%, Sc 19%"}, {"frequency_cm-1": 345, "symmetry": "A1", "kinetic_energy_and_motion": "Si 76%, Sc 24%"}, {"frequency_cm-1": 351, "symmetry": "A2", "kinetic_energy_and_motion": "Si 91%; stretches Si–Si"}, {"frequency_cm-1": 381, "symmetry": "B2", "kinetic_energy_and_motion": "Si 95%; stretches Si–Si"}, {"frequency_cm-1": 386, "symmetry": "B1", "kinetic_energy_and_motion": "Si 89%; stretches Si–Si"}], "optical_modes_by_where_symmetry_allows_them": {"Raman": "7A2", "Raman and infrared": "6A1 + 7B1 + 7B2"}}, "structure": {"cell": {"a": 9.038, "b": 13.715, "c": 5.326}, "sites": [["Sc", "16b", 0.0728, 0.1988, 0], ["Si", "8a", 0, 0, 0.1548], ["Si", "16b", 0.0723, 0.1203, 0.5019]], "relaxed_in": "r²SCAN", "starting_structure": "a calculated one from the Alexandria database"}, "ground_state": {"method": "r²SCAN", "program": "dft", "energy_above_hull_meV_per_atom": 87, "magnetic_order": "none"}, "notes_on_the_results": {"notes": ["In r²SCAN the crystal has no gap, so any laser would be in resonance.", "A separate calculation of its harmonic spectrum, by frozen waves, found no imaginary mode at its own wavevectors."]}, "run_times": {"this_property": ["r²SCAN DFPT Γ-point phonons with their ground state (10 atoms, 600 k-points): 29 min on 16 vCPUs (Intel Xeon)."]}}